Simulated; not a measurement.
{"formula": "Y2CuGe6", "space_group": "Amm2", "property": "optical response and colour of a metal", "method": {"name": "r²SCAN", "program": "dft", "known_error": "In our tests on 21 metals, its reflectance near 633 nm missed the measured one by 4 percentage points in the median, but by 19 to 28 in copper, TiN and AuAl₂, and in an earlier test by 38 in VN."}, "notes": ["The spectrum is that of independent particles, without local fields or spin–orbit coupling. The free electrons' damping isn't calculated, but taken as 0.1 eV. The transitions between bands are smeared by 0.1 eV, and their lifetimes, which would smooth peaks and dips, are left out.", "A reflectance is a flat surface's at normal incidence, and the colour is that of its mirror reflection in daylight. They and ε are means over polarisations. The film is free-standing and has that mean ε, and the sunlight is AM1.5G. The sphere is far smaller than the wavelength, and a value for a range is a mean over photon energy.", "The lowest plasmon is taken as the first energy at which ε₁ rises through zero with an ε₂ under 2, or under 5 if that zero is sharp. The strongest peak of energy loss can lie far higher. Over 8 eV ε₁ often grazes zero, so the plasmon can be many eV wide, and another zero could have counted. Its energy hasn't been tested against measurement.", "The remaining notes are on the crystal's structure and ground state.", "A real form can lie above another if it is made at high pressure or temperature. DFT can also misrank two forms, as r²SCAN puts rutile above anatase, and hcp Co above bcc."], "caution": "The crystal's structure or ground state is in some doubt; see the notes after the results.", "structure": {"cell": {"a": 4.095, "b": 4.009, "c": 21.33}, "sites": [["Y", "2a", 0, 0, 0], ["Y", "2a", 0, 0, 0.3347], ["Cu", "2b", 0.5, 0, 0.5564], ["Ge", "2a", 0, 0, 0.6155], ["Ge", "2a", 0, 0, 0.7307], ["Ge", "2b", 0.5, 0, 0.1163], ["Ge", "2b", 0.5, 0, 0.2319], ["Ge", "2b", 0.5, 0, 0.4479], ["Ge", "2b", 0.5, 0, 0.8768]], "relaxed_in": "r²SCAN", "starting_structure": "a calculated one from the Materials Project"}, "values": {"unscreened_plasma_energy_of_free_electrons_eV": 3.97, "least_unscreened_plasma_energy_over_polarisations_eV": 2.87, "polarisation_of_plasmon_and_onset": "along b", "lowest_plasmon_eV": 15.94, "interband_onset_eV": null, "reflectance_percent": {"450 nm": 60, "550 nm": 62, "633 nm": 64, "650 nm": 64}, "permittivity_at_633_nm": {"ε1": -5.8, "ε2": 24}, "interband_ε2": {"0.5 eV": 78, "0.75 eV": 75, "1 eV": 49, "1.25 eV": 34, "1.5 eV": 31, "2 eV": 23, "3 eV": 16, "5 eV": 8.0}, "plasmonic_quality_−ε1/ε2_at_633_nm": 0.24, "colour_CIELAB": {"L*": 83, "a*": 0, "b*": 2, "C*": 2}, "sunlight_absorbed_by_an_opaque_piece_percent": 36, "daylight_through_a_10_nm_film_percent": 21, "width_of_hyperbolic_range_eV": 0.0, "absorption_of_a_small_sphere_in_water_um2_per_um3": {"400 to 700 nm": 13, "700 to 1350 nm": 3.5}, "mean_interband_ε2_from_800_to_2500_nm": 51}, "ground_state": {"method": "r²SCAN", "program": "dft", "energy_above_hull_meV_per_atom": 67, "magnetic_order": "none"}, "notes_on_the_results": {"notes": ["The free electrons' plasma energy is 3.97 eV (4.3 along a, 4.6 along b and 2.9 along c). The plasmon is given for light polarised along b, where the crystal conducts best. With the transitions between bands, the lowest plasmon lies at 15.94 eV, where that polarisation's ε₁ rises through zero and ε₂, with the free electrons' part, is 0.27.", "For light polarised along b, the ε₂ of the transitions between bands is already over 1 at 0.3 eV, the lowest energy that is looked at, so no onset is given. A clear window, in which it stays under 1 just above the plasmon, is looked for only where the plasmon lies under 5 eV.", "At 633 nm, by axis, ε is −16 + 23i along a, −15 + 27i along b and 13 + 21i along c. Depending on the polarisation, it reflects 71% along a, 70% along b and 50% along c, a contrast of 21 points.", "The absorption of a small sphere of it in water has no strong, clear peak between 0.5 and 5 eV, but rises to 65 μm² per μm³ by 5 eV. The sphere's plasmon needs ε₁ near −3.5 and a small ε₂.", "From 0.46 eV to 3.33 eV, ε₁ is negative for one polarisation and positive for another. But to count as hyperbolic it has to be larger in size than ε₂ in both, and no such range is 0.05 eV wide. Within that stretch it comes nearest at 1.89 eV, where ε is −17 + 25i along a, −15 + 29i along b and 14 + 21i along c.", "The remaining notes are on the crystal's structure and ground state.", "The crystal lies 67 meV per atom above another structure of this formula, one built by analogy with a form of Dy₂PdGe₆, in space group Cmce."]}, "run_times": {"this_property": ["r²SCAN single point with independent-particle optics (9 atoms, 432 k-points, 61 empty bands): 24 min on 4 vCPUs (AMD EPYC)."]}}